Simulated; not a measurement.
{"fragment": "SiClOCH(CH2N(CH3)2)(CH3)", "formula": "SiC5H12NOCl", "face": "δ-Ni₂Si(100)", "about": "Part of a network of reactions for the thermal atomic layer deposition of Ni2Si on itself. The slab was cut from the crystal at rev-vdW-DF2's lattice (a = 5.016, b = 3.715, c = 7.040 Å), and is 6.9 Å thick, with its lowest 44% of atoms held and Ni outermost. In rev-vdW-DF2 it had the lowest surface energy, by only 1 to 3%, of 57 endings of 9 low-index faces that aren't polar, each in its smallest cell, at chemical potentials midway between those of the film's equilibria with its two neighbouring solids. In rev-vdW-DF2's tests of this slab with Cl, CO and an adatom, a finer k-mesh than the energies' moved an energy of adsorption by up to 0.007 eV (0.5%), a wider cell (where the site was the same) by 0.009 eV (0.7%), and more held layers by 0.07 eV (5.0%), where the percentages are of those energies' mean size. The film is taken to be this form of the crystal, though it may grow in another, or be amorphous.", "method": "Plane-wave PAW DFT. rev-vdW-DF2 made the structures and vibrations, from starts that learned potentials proposed, and r²SCAN+rVV10, optB88-vdW and RPBE are single points on those structures. optB88-vdW is close kin to rev-vdW-DF2, so their agreement shows little, and RPBE has no dispersion, so it binds large fragments too weakly. A star marks what is adsorbed. Each fragment is alone in its cell on a clean face, where a film that grows is crowded and rough. Energies are electronic, with no zero-point energy unless they say so. The slab is Ni48Si24, with its lowest 32 atoms held, in a cell of 1.05 nm² by 25 Å, with a dipole correction. Its k-mesh is 2×2 shifted for structures and 3×3 for energies, which are extrapolated from a Gaussian smearing of 0.2 eV. Each energy had a search for lower electronic states. rev-vdW-DF2's also tested for a magnet, and the other methods have spin only where it found one. Free molecules and solids were relaxed in rev-vdW-DF2 too, in cells and meshes of their own, and each method has one cutoff for them and the slab. Atoms count as bonded within 1.22 times the sum of their covalent radii plus 0.1 Å, and hollows of different stacking aren't told apart. Wavenumbers are with the slab held still, so by the reduced mass the stretch of a bond to one of its atoms is too low, by up to about half where that atom is much the lighter.", "search": "The learned potential PET-MAD relaxed 112 starts, which were made by docking it at random sites. It then tried 96 changes to the lowest. Another learned potential relaxed 144 more starts. DFT relaxed 5 of the proposed structures.", "known_errors": ["Against 9 binding energies of H, O and small molecules on Ru, Rh and Ir, derived from measurements, the mean absolute error was 0.33 eV (29% of the mean size) in rev-vdW-DF2, 0.49 (43%) in r²SCAN+rVV10, 0.33 (29%) in optB88-vdW and 0.29 (25%) in RPBE. In rev-vdW-DF2, all of them were too strong. RPBE's error is mostly that of NH₃ and two alkanes, which it binds too weakly or not at all. In rev-vdW-DF2, 7 differences between them of over 0.2 eV (0.61 on average) were 25% off, and 100% had the right sign. So rev-vdW-DF2 missed our pass mark (0.2 eV and 25%, with differences under 50% off and 85% right in sign). Trends between faces are barely tested. No measured case had a halogen, a precursor or a large ligand, or was on Mo or a compound.", "A random 75 early fragments were searched again, about three times as hard and from another seed. In rev-vdW-DF2 that found a state over 0.1 eV lower (3% of a mean formation energy) in 6 of them, by at most 0.8 eV. The larger ones among them had had about 50 to 65 starts on PET-MAD, where later ones have 112."], "first_starts_that_became_something_else_on_PET-MAD": {"SiOCH(CH2N(CH3)2)(CH3)* + Cl*": 7, "cyclo[CH(CH3)CH2N(CH3)2SiClO]*": 3, "dmap* + SiCl*": 2}, "formation_energy_eV": {"reaction": "5 CH4(g) + NH3(g) + H2O(g) + SiH4(g) + HCl(g) → SiClOCH(CH2N(CH3)2)(CH3)* + 9 H2(g)", "rev-vdW-DF2": 0.44, "r²SCAN+rVV10": 0.73, "optB88-vdW": 0.29, "RPBE": 3.51, "range": "3.22 eV, 259% of their mean size (0.44 eV without RPBE)", "signs": "agree"}, "in_rev-vdW-DF2": {"bonded": "N to 1 Ni; Si to 2 Ni", "bonds_to_the_slab_Å": {"N10–Ni(s)": [2.06], "Si20–Ni(s)": [2.23, 2.25]}, "own_bonds_Å": {"C1–C5": 1.52, "C5–C7": 1.52, "C7–N10": 1.5, "N10–C11": 1.49, "N10–C15": 1.49, "C5–O19": 1.44, "O19–Si20": 1.66, "Si20–Cl21": 2.1}, "bader_charge_e": 0.27, "bader_charges_e": {"C1": 0.03, "C5": 0.48, "C7": 0.29, "N10": -0.91, "C11": 0.28, "C15": 0.28, "O19": -1.33, "Si20": 1.72, "Cl21": -0.75}, "work_function_eV": {"clean": 4.95, "with_it": 4.33}, "d_band_centre_of_the_bonded_atoms_when_clean_eV": -1.43, "largest_move_of_a_slab_atom_Å": 0.25, "wavenumbers_cm-1": "46 51 60 78 102 113 157 174 184 195 210 223 236 264 281 313 331 340 430 467 502 515 525 704 823 880 904 948 971 991 1038 1078 1090 1120 1137 1167 1203 1252 1279 1327 1350 1363 1386 1400 1417 1418 1425 1432 1438 1440 1444 2742 2892 2897 2907 2944 2978 2985 3008 3016 3018 3032 3054", "poses_and_their_eV_above_it_on_the_structures_mesh": [["N to 1 Ni; Si to 2 Ni", 0.0], ["N to 1 Ni; Si to 2 Ni and 1 Si", 0.24], ["N to 1 Ni; O to 1 Ni; Si to 2 Ni and 1 Si", 0.31], ["N to 1 Ni; Si to 3 Ni and 1 Si; Cl to 1 Ni", 0.33], ["N to 1 Ni; Si to 3 Ni and 1 Si; Cl to 1 Ni", 0.5]], "structure_Å": "C1 0.00 0.00 3.11; H2 0.02 -0.15 4.20; H3 -0.48 0.96 2.88; H4 1.04 0.05 2.74; C5 -0.73 -1.15 2.42; H6 -0.72 -0.96 1.32; C7 -2.18 -1.21 2.86; H8 -2.22 -1.43 3.95; H9 -2.59 -0.20 2.71; N10 -3.11 -2.15 2.16; C11 -4.49 -1.78 2.57; H12 -4.58 -1.83 3.67; H13 -4.72 -0.76 2.23; H14 -5.21 -2.47 2.12; C15 -2.89 -3.55 2.62; H16 -3.67 -4.19 2.20; H17 -2.93 -3.59 3.73; H18 -1.92 -3.92 2.28; O19 -0.02 -2.36 2.70; Si20 0.77 -3.35 1.62; Cl21 2.12 -4.29 2.91; Ni(s) -3.00 -2.07 0.10; Ni(s) 1.38 -2.76 -0.45; Ni(s) -0.30 -4.55 0.03"}, "run_times": ["a search for a fragment's poses with the learned potential PET-MAD (93 atoms): 1,119 s on 16 vCPUs (Intel Xeon).", "relaxations with a learned potential, and not DFT (93 atoms): 50 s on one shared H100.", "rev-vdW-DF2 relaxation of a slab, 6 runs (72 to 93 atoms): 23 to 811 s each on 16 vCPUs (AMD EPYC, Intel Xeon).", "rev-vdW-DF2 single point on a slab, with a search for lower electronic states, 3 runs (72 to 93 atoms): 17 to 258 s each on 16 vCPUs (AMD EPYC).", "r²SCAN+rVV10 single point on a slab, with a search for lower electronic states, 2 runs (72 to 93 atoms): 100 to 426 s each on 16 vCPUs (AMD EPYC).", "optB88-vdW single point on a slab, with a search for lower electronic states, 2 runs (72 to 93 atoms): 37 to 50 s each on 16 vCPUs (AMD EPYC).", "RPBE single point on a slab, with a search for lower electronic states, 2 runs (72 to 93 atoms): 30 to 36 s each on 16 vCPUs (AMD EPYC).", "rev-vdW-DF2 force constants of an adsorbate by finite differences in the DFT code, 4 runs (93 atoms): 659 to 1,700 s each on 16 vCPUs (AMD EPYC, Intel Xeon)."]}